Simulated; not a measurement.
{"formula": "Hf2ZrBi", "space_group": "P4/mmm", "property": "optical response and colour of a metal", "method": {"name": "r²SCAN", "program": "dft", "known_error": "In our tests on 21 metals, its reflectance near 633 nm missed the measured one by 4 percentage points in the median, but by 19 to 28 in copper, TiN and AuAl₂, and in an earlier test by 38 in VN."}, "notes": ["The spectrum is that of independent particles, without local fields or spin–orbit coupling. The free electrons' damping isn't calculated, but taken as 0.1 eV. The transitions between bands are smeared by 0.1 eV, and their lifetimes, which would smooth peaks and dips, are left out.", "A reflectance is a flat surface's at normal incidence, and the colour is that of its mirror reflection in daylight. They and ε are means over polarisations. The film is free-standing and has that mean ε, and the sunlight is AM1.5G. The sphere is far smaller than the wavelength, and a value for a range is a mean over photon energy. The dip is the lowest clear local minimum from 390 to 750 nm, and its place is only rough.", "The lowest plasmon is taken as the first energy at which ε₁ rises through zero with an ε₂ under 2, or under 5 if that zero is sharp. The strongest peak of energy loss can lie far higher. Over 8 eV ε₁ often grazes zero, so the plasmon can be many eV wide, and another zero could have counted. Its energy hasn't been tested against measurement."], "structure": {"cell": {"a": 3.747, "c": 6.512}, "sites": [["Hf", "2g", 0, 0, 0.25], ["Zr", "1c", 0.5, 0.5, 0], ["Bi", "1d", 0.5, 0.5, 0.5]], "relaxed_in": "r²SCAN", "starting_structure": "a calculated one from the Alexandria database"}, "values": {"unscreened_plasma_energy_of_free_electrons_eV": 3.51, "least_unscreened_plasma_energy_over_polarisations_eV": 3.37, "polarisation_of_plasmon_and_onset": "along c", "lowest_plasmon_eV": 17.16, "interband_onset_eV": null, "reflectance_percent": {"450 nm": 53, "550 nm": 52, "633 nm": 48, "650 nm": 49}, "permittivity_at_633_nm": {"ε1": 10, "ε2": 19}, "dip_in_reflectance": {"wavelength_nm": 400, "reflectance_percent": 46}, "interband_ε2": {"0.5 eV": 28, "0.75 eV": 21, "1 eV": 30, "1.25 eV": 19, "1.5 eV": 18, "2 eV": 19, "3 eV": 15, "5 eV": 15}, "colour_CIELAB": {"L*": 77, "a*": -3, "b*": -1, "C*": 3}, "sunlight_absorbed_by_an_opaque_piece_percent": 48, "daylight_through_a_10_nm_film_percent": 20, "width_of_hyperbolic_range_eV": 0.0, "absorption_of_a_small_sphere_in_water_um2_per_um3": {"400 to 700 nm": 11, "700 to 1350 nm": 4.8}, "mean_interband_ε2_from_800_to_2500_nm": 22}, "ground_state": {"method": "r²SCAN", "program": "dft", "energy_above_hull_meV_per_atom": 96, "magnetic_order": "none"}, "notes_on_the_results": {"notes": ["The free electrons' plasma energy is 3.51 eV (3.4 across c and 3.8 along c). The plasmon is given for light polarised along c, where the crystal conducts best. That polarisation's ε₁ first rises through zero at 0.69 eV, but with an ε₂ of 27 that is too damped to count as a plasmon. The lowest zero that is sharp, or has little loss, is the plasmon at 17.16 eV.", "Up to 8 eV, the mean ε₂ of the transitions between bands has local peaks of 30 at 1.0 eV and 24 at 2.4 eV. For light polarised along c, the ε₂ of the transitions between bands is already over 1 at 0.3 eV, the lowest energy that is looked at, so no onset is given. A clear window, in which it stays under 1 just above the plasmon, is looked for only where the plasmon lies under 5 eV.", "At 633 nm, depending on the polarisation, it reflects 46% across c and 52% along c, a contrast of 5 points by the unrounded values.", "The absorption of a small sphere of it in water has no strong, clear peak between 0.5 and 5 eV, but rises to 36 μm² per μm³ by 5 eV. The sphere's plasmon needs ε₁ near −3.5 and a small ε₂.", "From 3.77 eV to 4.82 eV, ε₁ is negative for one polarisation and positive for another, and that is the widest of several such stretches. But to count as hyperbolic it has to be larger in size than ε₂ in both, and no such range is 0.05 eV wide. Within that stretch it comes nearest at 4.64 eV, where ε is 2.4 + 14i across c and −3.8 + 13i along c.", "The remaining notes are on the crystal's structure and ground state.", "The crystal lies 96 meV per atom above another structure of this formula, one built by analogy with a form of ZrTi₂Bi, in space group Cmcm."]}, "run_times": {"this_property": ["r²SCAN single point with independent-particle optics (4 atoms, 640 k-points, 320-point k-mesh for the optics, 83 bands, k·p interpolation between the k-points): 68 s on 4 vCPUs (Intel Xeon)."]}}